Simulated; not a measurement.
{"film": "amorphous In–Ga–Zn oxide (In:Ga:Zn = 10:1:1)", "defect": "an oxygen vacancy", "method": "Plane-wave PAW DFT in VASP 6.6.1, with the potentials In_d, Ga_d_GW, Zn, O and H, at 450 eV, in a periodic amorphous cell of about 72 metal atoms, made self-consistent at the one k-point (¼, ¼, ¼). Each run begins with a rough one in PBEsol, which in a charged cell gives a BRMIX warning, as it starts from neutral atoms. Every run is a single point at a structure that r²SCAN relaxed in our DFT code, in a cell that a learned potential had quenched. A defect's structure is a minimum from a search about one site. It needn't be the lowest there, nor its charge the stable one. The cell has one defect for about 100 O, and a uniform background cancels any charge. Its O are matched to the perfect film's by the least movement, which also names any vacant site, and a distance from the defect is from the nearest of that site and its H. The O K edge is the absorption of X-rays by one O's 1s electron, in the dipole approximation, as the mean of three polarisations. The cell is made self-consistent, without spin, with a whole 1s electron or half of one taken from that O and from the cell, in the meta-GGA r²SCAN or LAK. With that density held, the empty levels are found at four special k-points. A line's energy is its level, plus the cost in total energy of the whole hole in the same functional, plus one constant for each method, which puts crystalline ZnO's highest peak at 537.6 eV, the median of seven published spectra, which span 1.1 eV. Lines are Gaussians, 1 eV wide at half height, and there are no vibrations or excitations of a second electron. Everything is for 528 to 548 eV. The edge is where the cross-section first reaches 0.25 Mb, the mean energy is weighted by it, and a peak is a maximum that stands out by 3% of the highest. An initial-state shift is the depth of r²SCAN's 1s level with no hole, less the mean in the perfect cell. For that, the levels of the half of the atoms that lie furthest from the defect are aligned with the perfect cell's. The O is the hydroxyl's, or at a vacancy the one within 4 Å whose level the vacancy changes most, up or down. It's compared with the O at the same site of the perfect film. A film's spectrum would be the mean over all its O. The initial-state shifts aren't corrected for the charged defect's periodic images or background. In, Ga and Zn count as bonded to O within 2.65, 2.35 and 2.5 Å, and to H within 2.45, 2.2 and 2.25, and H to O within 1.3.", "film's_making": "The film is modelled by 7 cubic, periodic and stoichiometric cells of 177 atoms, with no surface and no hydrogen of their own. A learned potential cooled each from a melt, at 30 K/ps from 1,900 to 700 K, at no pressure. Most compositions were cooled more slowly, but those like this one then tend to crystallise. 1 more of this film's cells was dropped for beginning to crystallise. r²SCAN relaxed the cells to zero pressure, though a cube keeps a shear stress of about 1 GPa, and aged them: it put a vacancy (neutral, and +2) or a proton at each O, or a hydride beside each metal atom, relaxed, undid that and relaxed again, and kept any form that was over 0.04 eV lower with no O–O or metal–metal bond. A wider search can still find lower ones. A sputtered or ALD film isn't made so, and its structure may differ.", "known_errors": "At three sites in r²SCAN with a whole hole, a 3×3×3 mesh in place of the four k-points changed the cross-section by 1% on average, and moved the edge and peaks by at most 0.1 eV, though a faint peak can come or go. No larger cell was tried, and no second code has repeated a spectrum.", "lab_check": "Six measured peaks of crystalline β-Ga₂O₃, In₂O₃ and Mg(OH)₂ were compared with our nearest ones. On the scale that we had fixed beforehand, from the highest peaks of ZnO and MgO, r²SCAN's with a whole hole were 1.0 eV off on average, or 30% of the peaks' spacing, which misses our bar of 15%. That matched different peaks of MgO, so after seeing the spectra we set the scale here on ZnO alone. On it the miss is 0.5 eV (15%) with a whole hole in either functional, which is no fresh test. Half a hole does as well on the oxides, but gives no separate first peak in the hydroxide. The heights weren't checked, and we found no measured spectrum of a film like these or of a defect.", "series": "O K edges: oxygen vacancies in amorphous In–Ga–Zn oxide (In:Ga:Zn = 10:1:1)", "cell": {"name": "cell 2, site 94", "atoms_with_no_defect": "In60 Ga6 Zn6 O105", "side_Å": 13.31, "film's_density_g/cm³": 6.57}, "charge": "+2", "metals_about_the_vacant_site_in_the_perfect_film": "In3", "atoms_within_4_Å_of_the_defect_or_described_below,_by_their_numbers_in_this_cell,_xyz_in_Å": "the vacant site: 0.00 0.00 0.00; In 40: -1.35 0.84 0.46; O 175: 0.44 0.55 1.60; O 84: -0.44 0.84 -1.50; In 24: 0.82 -0.89 -1.91; In 13: 0.84 -1.47 1.69; O 160: -1.53 -1.32 1.36; O 102: 2.33 0.56 -1.40; O 87: 0.64 -2.91 0.24; O 143: -0.95 -2.07 -1.96; In 58: 1.16 2.36 -1.60; O 114: -3.05 0.13 -0.73; In 47: -1.42 -3.03 0.11; O 86: -0.96 3.02 1.22; In 30: 1.18 2.39 2.14; In 50: -2.25 -0.34 -2.59; O 167: 2.89 -1.46 1.46; O 149: -2.88 1.18 1.89; O 113: 1.51 3.36 0.24; O 163: 2.42 -2.17 -1.81; In 21: 3.67 -1.05 -0.56", "about_this_form": ["The film doesn't go back once this defect is undone, so its changes include a lasting rearrangement."], "O": "atom 84", "is": "the most changed O within 4 Å", "neighbours_(and_how_many_O_each_metal_has)": "In at 2.16 Å (6 O), In at 2.19 Å (5 O), In at 2.21 Å (5 O), In at 2.41 Å (6 O)", "from_the_defect_Å": 1.77, "in_the_perfect_film": "In at 2.10 Å (5 O), In at 2.10 Å (5 O), In at 2.19 Å (6 O)", "moved_from_there_Å": 1.67, "initial-state_shift_in_r²SCAN_eV": 0.42, "of_which_the_change_from_the_perfect_film_eV": 0.65, "absorption_in_the_perfect_film": {"cross-section_in_Mb_at_every_0.5_eV_from_528_eV": {"r²SCAN, whole hole": "0.00 0.00 0.00 0.00 0.02 0.08 0.20 0.39 0.60 0.77 0.84 0.78 0.66 0.58 0.61 0.74 0.78 0.74 0.73 0.84 0.93 0.77 0.63 0.59 0.50 0.41 0.36 0.31 0.27 0.24 0.24 0.26 0.28 0.30 0.30 0.28 0.26 0.28 0.33 0.38 0.42", "r²SCAN, half a hole": "0.00 0.00 0.01 0.02 0.07 0.16 0.28 0.43 0.58 0.71 0.79 0.83 0.78 0.67 0.72 0.83 0.84 0.78 0.87 1.12 1.13 0.94 0.88 0.82 0.70 0.59 0.48 0.39 0.33 0.30 0.30 0.32 0.35 0.35 0.32 0.29 0.29 0.33 0.38 0.42 0.44", "LAK, whole hole": "0.00 0.00 0.00 0.00 0.02 0.08 0.21 0.39 0.59 0.74 0.81 0.78 0.68 0.61 0.63 0.72 0.74 0.70 0.70 0.81 0.90 0.74 0.60 0.58 0.51 0.41 0.36 0.31 0.27 0.24 0.23 0.26 0.28 0.30 0.29 0.26 0.26 0.28 0.33 0.38 0.42"}, "peaks_in_eV_(and_Mb)": {"r²SCAN, whole hole": "533.0 (0.84), 535.9 (0.78), 537.9 (0.93), 544.7 (0.31)", "r²SCAN, half a hole": "533.5 (0.83), 535.7 (0.85), 537.7 (1.17), 544.3 (0.36)", "LAK, whole hole": "533.1 (0.82), 535.8 (0.74), 537.9 (0.90), 544.7 (0.30)"}, "edge_eV": {"r²SCAN, whole hole": 531.14, "r²SCAN, half a hole": 530.87, "LAK, whole hole": 531.12}, "mean_energy_eV": {"r²SCAN, whole hole": 537.98, "r²SCAN, half a hole": 538.11, "LAK, whole hole": 537.98}}, "absorption_with_the_defect": {"cross-section_in_Mb_at_every_0.5_eV_from_528_eV": {"r²SCAN, whole hole": "0.00 0.00 0.00 0.00 0.01 0.03 0.12 0.35 0.67 1.05 1.25 1.09 0.82 0.60 0.51 0.57 0.67 0.67 0.60 0.58 0.60 0.62 0.56 0.51 0.50 0.47 0.44 0.41 0.36 0.30 0.28 0.30 0.31 0.28 0.25 0.26 0.31 0.37 0.40 0.41 0.42", "r²SCAN, half a hole": "0.00 0.00 0.00 0.01 0.03 0.09 0.21 0.39 0.66 1.00 1.25 1.28 1.04 0.76 0.67 0.76 0.81 0.76 0.73 0.73 0.80 0.77 0.69 0.66 0.62 0.60 0.58 0.52 0.41 0.34 0.35 0.37 0.34 0.29 0.28 0.32 0.39 0.43 0.44 0.44 0.43", "LAK, whole hole": "0.00 0.00 0.00 0.00 0.01 0.04 0.14 0.38 0.71 1.05 1.20 1.02 0.78 0.60 0.54 0.59 0.67 0.61 0.54 0.55 0.57 0.59 0.53 0.48 0.47 0.45 0.44 0.41 0.36 0.30 0.27 0.29 0.30 0.27 0.26 0.27 0.32 0.38 0.40 0.41 0.41"}, "peaks_in_eV_(and_Mb)": {"r²SCAN, whole hole": "533.0 (1.25), 536.2 (0.69)", "r²SCAN, half a hole": "533.3 (1.31), 535.9 (0.81), 538.1 (0.80)", "LAK, whole hole": "532.9 (1.21), 536.0 (0.67), 538.4 (0.59)"}, "edge_eV": {"r²SCAN, whole hole": 531.32, "r²SCAN, half a hole": 531.11, "LAK, whole hole": 531.26}, "mean_energy_eV": {"r²SCAN, whole hole": 537.97, "r²SCAN, half a hole": 537.99, "LAK, whole hole": 537.95}}, "change_from_the_perfect_film_eV": {"edge": {"r²SCAN, whole hole": 0.18, "r²SCAN, half a hole": 0.24, "LAK, whole hole": 0.14}, "mean energy": {"r²SCAN, whole hole": -0.01, "r²SCAN, half a hole": -0.11, "LAK, whole hole": -0.03}}, "run_times": ["r²SCAN ground state, with core levels and field gradients, in VASP, 2 runs (176 to 177 atoms): 630 to 818 s each on 16 vCPUs (AMD EPYC, Intel Xeon).", "r²SCAN single point with a core hole, and its absorption at that density, in VASP, 2 runs (176 to 177 atoms): 2,211 to 2,271 s each on 16 vCPUs (AMD EPYC, Intel Xeon).", "r²SCAN single point with half a core hole, and its absorption at that density, in VASP, 2 runs (176 to 177 atoms): 2,406 to 2,706 s each on 16 vCPUs (AMD EPYC, Intel Xeon).", "LAK single point with a core hole, and its absorption at that density, in VASP, 2 runs (176 to 177 atoms): 2,456 to 3,050 s each on 16 vCPUs (AMD EPYC, Intel Xeon).", "LAK ground state, with core levels and field gradients, in VASP, 2 runs (176 to 177 atoms): 697 to 927 s each on 16 vCPUs (AMD EPYC, Intel Xeon)."]}